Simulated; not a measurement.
{"formula": "Sr3V2O6", "space_group": "P-1", "property": "Raman spectrum", "method": {"name": "harmonic modes at Γ, from force constants by displacements in r²SCAN+U", "program": "The DFT code, with our own scripts for the modes and their symmetries", "known_error": "In our tests on 11 magnets with a gap, ten of them with a U, half of 62 measured Raman lines were met within 1.2%, and nine in ten within 3.8%."}, "notes": ["Only a few kinds of bond are examined in naming a mode's motion, so it may also stretch others.", "The magnetic order has less symmetry than the atoms, and the modes are averaged over its domains, so any splitting that it causes is left out.", "Scattering by magnons is left out.", "The remaining notes are on the crystal's structure and ground state.", "In our tests on oxides, the gap in r²SCAN with a U missed measured ones by 0.5 eV on average, and was about as often too wide as too narrow.", "r²SCAN+U can choose the wrong magnetic order, or give one to a crystal that really has none.", "With a U, an order of the d orbitals can distort a crystal far more than it really does."], "caution": "The crystal's structure or ground state is in some doubt; see the notes after the results.", "structure": {"cell": {"a": 6.612, "b": 6.648, "c": 6.663, "alpha": 93.15, "beta": 93.22, "gamma": 93.22}, "sites": [["Sr", "2i", 0.117, 0.7449, 0.3833], ["Sr", "2i", 0.2485, 0.6149, 0.8854], ["Sr", "2i", 0.3819, 0.1181, 0.7536], ["V", "1a", 0, 0, 0], ["V", "1h", 0.5, 0.5, 0.5], ["V", "2i", 0.2519, 0.2447, 0.2533], ["O", "2i", 0.0227, 0.8972, 0.7106], ["O", "2i", 0.0973, 0.2864, 0.9686], ["O", "2i", 0.2128, 0.4044, 0.5339], ["O", "2i", 0.2886, 0.9688, 0.0971], ["O", "2i", 0.4005, 0.528, 0.2132], ["O", "2i", 0.4769, 0.7904, 0.6019]], "relaxed_in": "r²SCAN+U (U = 1 eV on V)", "starting_structure": "a guess, made by putting other elements into another crystal's structure, and relaxing or resizing it with learned potentials"}, "values": {"lines_allowed_by_symmetry": 30, "strongest_line_cm-1": null, "strongest_line_percent_of_area": null, "strongest_line_efficiency_1e-9_per_cm_per_sr": null, "total_efficiency_1e-9_per_cm_per_sr": null, "lines": [{"frequency_cm-1": 51, "symmetry": "Ag", "kinetic_energy_and_motion": "Sr 49%, V 29%, O 22%"}, {"frequency_cm-1": 114, "symmetry": "Ag", "kinetic_energy_and_motion": "Sr 98%"}, {"frequency_cm-1": 121, "symmetry": "Ag", "kinetic_energy_and_motion": "Sr 91%"}, {"frequency_cm-1": 127, "symmetry": "Ag", "kinetic_energy_and_motion": "Sr 95%"}, {"frequency_cm-1": 131, "symmetry": "Ag", "kinetic_energy_and_motion": "Sr 99%"}, {"frequency_cm-1": 148, "symmetry": "Ag", "kinetic_energy_and_motion": "Sr 84%"}, {"frequency_cm-1": 167, "symmetry": "Ag", "kinetic_energy_and_motion": "Sr 80%"}, {"frequency_cm-1": 171, "symmetry": "Ag", "kinetic_energy_and_motion": "Sr 82%"}, {"frequency_cm-1": 172, "symmetry": "Ag", "kinetic_energy_and_motion": "Sr 72%"}, {"frequency_cm-1": 193, "symmetry": "Ag", "kinetic_energy_and_motion": "O 61%, Sr 21%, V 18%"}, {"frequency_cm-1": 204, "symmetry": "Ag", "kinetic_energy_and_motion": "O 47%, Sr 37%, V 17%"}, {"frequency_cm-1": 210, "symmetry": "Ag", "kinetic_energy_and_motion": "O 76%, Sr 23%"}, {"frequency_cm-1": 216, "symmetry": "Ag", "kinetic_energy_and_motion": "O 94%"}, {"frequency_cm-1": 231, "symmetry": "Ag", "kinetic_energy_and_motion": "Sr 51%, O 42%"}, {"frequency_cm-1": 268, "symmetry": "Ag", "kinetic_energy_and_motion": "O 96%; stretches V–O"}, {"frequency_cm-1": 282, "symmetry": "Ag", "kinetic_energy_and_motion": "V 58%, O 40%"}, {"frequency_cm-1": 310, "symmetry": "Ag", "kinetic_energy_and_motion": "O 69%, V 28%; stretches V–O"}, {"frequency_cm-1": 323, "symmetry": "Ag", "kinetic_energy_and_motion": "O 66%, V 32%; stretches V–O"}, {"frequency_cm-1": 339, "symmetry": "Ag", "kinetic_energy_and_motion": "O 98%"}, {"frequency_cm-1": 347, "symmetry": "Ag", "kinetic_energy_and_motion": "O 98%"}, {"frequency_cm-1": 385, "symmetry": "Ag", "kinetic_energy_and_motion": "O 94%"}, {"frequency_cm-1": 387, "symmetry": "Ag", "kinetic_energy_and_motion": "O 92%"}, {"frequency_cm-1": 406, "symmetry": "Ag", "kinetic_energy_and_motion": "O 71%, V 27%; stretches V–O"}, {"frequency_cm-1": 478, "symmetry": "Ag", "kinetic_energy_and_motion": "O 100%; stretches V–O"}, {"frequency_cm-1": 486, "symmetry": "Ag", "kinetic_energy_and_motion": "O 99%; stretches V–O"}, {"frequency_cm-1": 498, "symmetry": "Ag", "kinetic_energy_and_motion": "O 100%; stretches V–O"}, {"frequency_cm-1": 540, "symmetry": "Ag", "kinetic_energy_and_motion": "O 96%; stretches V–O"}, {"frequency_cm-1": 546, "symmetry": "Ag", "kinetic_energy_and_motion": "O 95%; stretches V–O"}, {"frequency_cm-1": 576, "symmetry": "Ag", "kinetic_energy_and_motion": "O 99%; stretches V–O"}, {"frequency_cm-1": 627, "symmetry": "Ag", "kinetic_energy_and_motion": "O 100%; stretches V–O"}], "optical_modes_by_where_symmetry_allows_them": {"Raman": "30Ag", "infrared": "33Au"}}, "ground_state": {"method": "r²SCAN+U", "program": "dft", "energy_above_hull_meV_per_atom": 0, "magnetic_order": "antiferromagnetic"}, "notes_on_the_results": {"notes": ["The lines' areas aren't calculated. The DFT code gives a magnet's only in a GGA, and in PBEsol without a U this one has no gap, or almost none.", "A separate calculation of its harmonic spectrum, by frozen waves, found no imaginary mode at its own wavevectors.", "The remaining notes are on the crystal's structure and ground state.", "The crystal's structure is within 0.1 Å of space group C2/c.", "The crystal's relaxation began in space group R-3c with 22 atoms in the primitive cell, and didn't keep that symmetry.", "The lowest calculated mixture of competing phases rests on the fitted energy of V, with which that metal's compounds are usually off by 0.1 eV for each of its atoms, and seldom by over 0.3. Alloys and other metal-rich compounds of V are left out in r²SCAN+U, and one of them might lower the mixture."]}, "run_times": {"this_property": ["r²SCAN+U finite-difference Γ-point phonons with their ground state (44 atoms, 40 k-points, spin-polarised): 2.9 h on 16 vCPUs (AMD EPYC).", "PBEsol single point (44 atoms, 20 k-points, spin-polarised): 35 s on 16 vCPUs (Intel Xeon).", "Together these used 46 vCPU-hours."]}}